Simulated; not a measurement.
{"formula": "LiSrPO4", "space_group": "P6_1", "property": "refractive index and optical absorption", "method": {"name": "r²SCAN by independent particles, moved to HSE06's gap, without excitons, local fields, phonons or spin–orbit coupling", "program": "dft", "known_error": "In our tests on 54 crystals with direct gaps over 1.2 eV, it missed the refractive index measured below the gap by 3% on average, while Abbe numbers were about a quarter too high, and absorption near the edge was often only half the measured."}, "notes": ["The onsets share the error of HSE06's gap. In our tests on 19 crystals other than halides to which it gave over 6 eV, HSE06 missed the measured gap, mostly an edge of absorption, by 0.65 eV on average, and was usually too narrow.", "The remaining notes are on the crystal's structure and ground state.", "The gap in r²SCAN is typically 20 to 30% too narrow, by our tests."], "structure": {"cell": {"a": 4.99, "c": 24.661}, "sites": [["Li", "6a", 0.2802, 0.6108, 0], ["Sr", "6a", 0.0013, 0.0116, 0.3905], ["P", "6a", 0.2918, 0.6801, 0.8005], ["O", "6a", 0.0269, 0.3389, 0.3055], ["O", "6a", 0.0949, 0.6003, 0.1776], ["O", "6a", 0.1032, 0.7499, 0.4742], ["O", "6a", 0.1911, 0.6155, 0.0771]], "relaxed_in": "r²SCAN", "starting_structure": "a calculated one from the Materials Cloud three-dimensional crystals database, as copied in the data set Massive Atomic Diversity"}, "values": {"refractive_index_at_long_wavelengths": 1.61, "electronic_permittivity": 2.59, "refractive_index_at_589_nm": 1.62, "birefringence_at_long_wavelengths": 0.006, "birefringence_at_589_nm": 0.006, "abbe_number": 78, "onset_of_direct_absorption_at_1_per_μm_eV": 7.94, "onset_above_band_gap_eV": 0.88, "onset_of_direct_absorption_at_10_per_μm_eV": 8.56, "direct_absorption_at_589_nm_per_μm": 0, "efficiency_of_an_ideal_solar_cell_0.5_μm_thick_by_direct_absorption_percent": 0.0}, "ground_state": {"method": "r²SCAN", "program": "dft", "energy_above_hull_meV_per_atom": 13, "magnetic_order": "none"}, "notes_on_the_results": {"notes": ["Every transition is moved up by 1.15 eV, which makes the least direct gap 7.13 eV, as in HSE06. The band gap in HSE06 is 7.06 eV, and without phonons nothing is absorbed between the two.", "The transition across r²SCAN's least direct gap, at Γ, is forbidden or nearly so: its Kane energy 2|p|²/m is under 0.01 eV. The first transition at that point whose mean Kane energy is 1 eV or more lies 1.12 eV higher.", "Direct absorption that is under 1 per μm, but can still matter in a thick piece, begins at the least direct gap of 7.13 eV.", "The polarisations' onsets lie close together: their spread, from where one reaches 1 per μm to where all do, is 0.01 eV.", "Up to 14 eV, the mean ε₂, smoothed, has a peak of 4.0 at 11.6 eV."]}, "run_times": {"this_property": ["HSE06 single point with band energies (42 atoms, 16 k-points, bands at 4 k-points): 70 s on 16 vCPUs (AMD EPYC).", "r²SCAN single point with independent-particle optics, 2 runs (42 atoms, 72 k-points): 38 s (1 k-point for the optics, 112 empty bands) and 13 min (156 empty bands) on 16 vCPUs (AMD EPYC).", "Together these used 4.0 vCPU-hours."]}}